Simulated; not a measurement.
{"material": "amorphous As₁₇Te₈₃", "family": "selector and phase-change alloys", "design": {"base": "Te", "second": "As", "second_percent": 17, "third": null, "third_percent": 0, "fourth": null, "fourth_percent": 0}, "nominal_atomic_percent": {"As": 17.0, "Te": 83.0}, "method": "One cell of this glass, which learned potentials quenched from the melt and DFT then relaxed. One cell's values scatter about the glass's. The melts were cooled under a load, which was chosen to bring six trial glasses near their measured densities. So fast a quench leaves more disorder than a real glass has, and the composition may really crystallise or unmix. VASP then calculated the cells in r²SCAN+rVV10 at one k-point, without spin. A learned potential proposes how the ions follow a strain or a field, and directions in which it slides are pinned. That can leave one cell's modulus a fifth too high. The moduli are Voigt's averages, an upper bound. Neighbours are counted within 0.4 Å of the sum of their covalent radii but not across four-membered rings, and their means are over the atoms. The mean bond length averages each kind of bond's median. The formation energy is from the elements' crystals and molecules, with no correction. The electrons' responses are plain r²SCAN's. The spectrum is of independent electrons on a finer mesh, with the empty bands raised by HSE06's shift. Tauc's line is fitted where α is 100,000 to 400,000 per cm. The index is at 1550 nm, from that spectrum alone. The index leaves out the defects' absorption, below the Tauc gap or under 0.25 eV in r²SCAN. A nearly gapless cell's index can be a fifth from the others'.", "check_against_measurements": {"summary": "Against measurements on chalcogenide films and glasses, this method's mean error, and its root-mean-square error in a change, were: density 3% low and 4% (32 cases, and 1 with no value); Young's modulus 14% low and 20% (32 cases); index 7% high and 11% (18 cases); dielectric constant κ 4% high and 24% (8 cases, and 2 with no value); Tauc gap 22% low and 29% (27 cases). Over amorphous materials of all sorts, they were 1% high and 2% for 50 bond lengths, and 1% high and 13% for 53 coordination numbers. Between like materials the Tauc gap did no better than predicting no change. There were too few cases to judge dielectric constant κ. No formation energy or thermal conductivity was compared.", "properties": {"density": {"bar": "met", "least_change_taken_as_resolved": "10%"}, "Young's modulus": {"bar": "missed, with an error in a change of 20%, against a bar of 13% and 44% for predicting no change", "least_change_taken_as_resolved": "22%"}, "refractive index": {"bar": "missed, with an error in a change of 11%, against a bar of 3.5% and 22% for predicting no change", "least_change_taken_as_resolved": "13%"}, "mean bond length": {"bar": "missed, with an error in a change of 2.7% among films, against a bar of 2% and 22% for predicting no change", "least_change_taken_as_resolved": "4%"}, "mean coordination number": {"bar": "missed, with an error in a change of 13% (15% among films), against a bar of 10% and 69% for predicting no change", "least_change_taken_as_resolved": "17%"}}, "failed": {"Tauc gap, between like materials": "an error in a change of 29%, against a bar of 9% and 24% for predicting no change"}}, "atoms_in_the_cell": {"As": 16, "Te": 81}, "density_g_per_cm3": 5.536, "youngs_modulus_gpa": 17.563, "mean_coordination": 2.33, "mean_bond_length_angstrom": 2.765, "formation_energy_ev_per_atom": 0.121, "bulk_modulus_gpa": 15.611, "shear_modulus_gpa": 6.691, "failures": [], "structure_from_the_learned_potential": {"cubic_cell_side_angstrom": 14.831, "positions_angstrom": {"As": [[5.054, 6.279, 6.511], [11.605, 7.893, 6.84], [3.119, 9.357, 0.364], [10.505, 11.648, 8.989], [11.617, 11.206, 1.477], [2.831, 4.703, 10.627], [8.744, 4.954, 5.21], [9.584, 2.015, 13.751], [7.022, 0.335, 7.088], [0.528, 12.281, 1.335], [4.82, 7.378, 8.753], [10.08, 2.158, 2.179], [2.745, 3.692, 14.027], [4.944, 14.367, 10.617], [6.398, 9.12, 11.565], [11.318, 14.343, 11.059]], "Te": [[10.628, 13.085, 14.657], [1.24, 5.92, 2.35], [8.629, 3.971, 12.201], [0.435, 3.472, 11.157], [9.982, 7.323, 13.747], [6.051, 12.709, 7.328], [7.278, 8.366, 7.806], [10.724, 5.651, 7.944], [8.635, 10.225, 12.392], [3.808, 1.014, 5.351], [0.442, 10.429, 13.705], [2.114, 10.735, 9.845], [8.813, 7.616, 4.966], [8.528, 14.167, 1.81], [3.938, 5.282, 3.01], [4.561, 10.845, 12.478], [3.085, 1.178, 11.514], [12.163, 9.029, 13.609], [6.776, 4.349, 6.934], [12.492, 1.227, 1.918], [3.751, 9.878, 6.923], [5.87, 2.851, 12.568], [9.569, 14.729, 7.782], [0.928, 14.578, 9.932], [8.787, 6.826, 9.576], [14.505, 9.571, 2.846], [1.619, 12.718, 12.486], [2.368, 6.219, 13.357], [5.677, 8.702, 0.928], [12.382, 12.411, 12.421], [0.54, 1.467, 7.57], [2.302, 8.527, 2.832], [1.179, 8.522, 11.229], [2.556, 13.363, 5.134], [2.758, 4.896, 6.366], [0.376, 10.966, 5.268], [9.452, 2.274, 9.49], [10.787, 4.745, 2.262], [4.893, 4.257, 0.554], [11.711, 2.593, 5.979], [1.868, 1.916, 2.796], [0.045, 13.645, 3.838], [14.412, 12.385, 8.474], [13.492, 3.008, 3.876], [13.193, 14.517, 7.046], [13.455, 6.71, 5.378], [11.969, 11.045, 5.653], [9.595, 1.303, 4.607], [1.839, 6.631, 9.127], [6.998, 4.198, 3.341], [8.296, 12.129, 10.345], [6.906, 11.918, 1.284], [0.894, 14.498, 14.614], [12.197, 3.037, 9.976], [14.458, 5.574, 12.918], [14.112, 4.423, 6.912], [0.575, 3.279, 0.697], [12.547, 1.481, 12.26], [11.095, 9.359, 10.204], [3.498, 13.534, 8.553], [5.593, 9.599, 4.803], [5.769, 5.563, 10.466], [1.376, 8.424, 6.316], [5.695, 0.762, 3.334], [11.002, 7.843, 3.125], [11.222, 5.442, 12.018], [8.32, 5.469, 1.223], [6.094, 12.328, 4.258], [9.404, 9.822, 1.905], [6.286, 1.463, 9.377], [13.297, 8.811, 8.647], [5.897, 7.208, 13.299], [8.994, 14.725, 12.33], [11.676, 12.864, 3.562], [9.34, 11.103, 6.663], [5.906, 12.981, 13.517], [3.576, 0.358, 1.266], [3.21, 3.1, 8.443], [3.104, 11.694, 1.637], [7.1, 1.318, 14.685], [13.904, 7.658, 0.412]]}}, "structure_relaxed_by_dft": {"cubic_cell_side_angstrom": 15.125, "positions_angstrom": {"As": [[5.581, 5.838, 6.16], [11.451, 7.851, 6.783], [3.143, 9.822, 0.45], [10.396, 11.828, 8.791], [11.745, 11.078, 1.398], [2.391, 5.003, 11.08], [9.075, 4.619, 4.802], [9.815, 1.945, 13.906], [7.385, 0.063, 7.18], [1.101, 12.86, 1.781], [5.208, 6.979, 8.338], [10.371, 1.932, 2.033], [2.699, 4.072, 14.477], [5.096, 14.823, 10.888], [5.813, 9.299, 11.429], [11.489, 14.401, 11.259]], "Te": [[11.028, 13.135, 15.034], [1.334, 6.329, 2.481], [9.156, 3.933, 12.214], [0.356, 3.476, 11.754], [10.239, 7.139, 13.644], [6.443, 12.752, 7.472], [7.224, 8.604, 7.741], [10.864, 5.562, 8.011], [8.23, 10.106, 11.995], [4.251, 0.904, 5.711], [0.194, 11.751, 14.727], [1.524, 10.886, 10.665], [8.941, 7.331, 4.783], [8.515, 14.184, 1.8], [4.022, 5.933, 3.029], [4.354, 11.239, 12.581], [3.692, 1.727, 11.844], [12.21, 9.033, 13.751], [7.339, 3.998, 6.735], [12.846, 1.071, 1.849], [3.435, 10.18, 8.049], [5.996, 3.131, 13.07], [9.975, 14.794, 7.835], [1.206, 0.646, 10.444], [8.97, 6.878, 9.701], [0.103, 10.582, 2.976], [1.588, 13.73, 13.262], [1.991, 6.529, 13.776], [5.639, 8.926, 0.548], [12.248, 12.302, 12.604], [0.996, 1.95, 7.936], [2.455, 9.083, 2.959], [0.232, 8.549, 11.34], [2.658, 13.673, 5.483], [3.173, 4.786, 6.072], [0.27, 11.484, 5.962], [9.81, 2.008, 9.535], [10.948, 4.562, 2.016], [4.933, 4.636, 0.584], [12.283, 2.581, 5.886], [3.041, 2.222, 3.455], [0.226, 14.737, 4.814], [15.008, 12.648, 8.676], [13.739, 3.082, 3.548], [13.951, 14.987, 7.255], [13.362, 6.973, 5.168], [11.974, 10.973, 5.636], [10.028, 1.31, 4.561], [1.27, 6.747, 9.497], [7.121, 4.004, 3.152], [8.358, 12.389, 10.372], [7.16, 11.982, 0.812], [1.442, 0.506, 0.151], [12.499, 2.675, 10.027], [14.435, 5.726, 13.904], [14.253, 4.833, 6.695], [1.136, 3.57, 1.406], [12.769, 1.249, 12.428], [10.87, 9.405, 10.021], [3.028, 13.787, 9.508], [5.188, 9.576, 5.884], [6.45, 5.495, 10.086], [1.232, 9.022, 6.854], [6.443, 15.121, 3.755], [10.949, 7.735, 2.866], [11.685, 5.152, 12.192], [8.458, 5.198, 0.954], [5.89, 12.434, 4.691], [9.409, 9.84, 1.688], [6.402, 1.337, 9.252], [13.153, 8.862, 8.583], [5.727, 7.438, 13.343], [9.197, 14.934, 12.576], [12.072, 12.709, 3.474], [9.289, 11.431, 6.401], [6.174, 13.087, 13.436], [3.986, 0.296, 1.62], [3.262, 3.675, 8.716], [3.649, 12.225, 1.578], [7.27, 1.336, 14.801], [13.85, 7.894, 0.545]]}}, "run_times": ["melt and quench on a learned NEP in LAMMPS, and an anneal on PET-MAD-S 1.6, 6 runs (97 to 104 atoms): 600 to 1,588 s each on 4 vCPUs (AMD EPYC, Intel Xeon).", "r²SCAN+rVV10 relaxation in VASP, 6 runs (97 to 104 atoms): 983 to 2,358 s each on 16 vCPUs (AMD EPYC, Intel Xeon).", "a step, with no result, 4 runs: 92 to 138 s each on 16 vCPUs (AMD EPYC).", "r²SCAN+rVV10 elastic constants in VASP, 6 runs (97 to 104 atoms): 1,019 to 1,418 s each on 16 vCPUs (AMD EPYC, Intel Xeon).", "HSE06 levels in VASP, 4 runs (97 to 104 atoms): 208 to 316 s each on 16 vCPUs (AMD EPYC, Intel Xeon).", "r²SCAN optical spectrum in VASP, 4 runs (97 to 104 atoms): 489 to 948 s each on 16 vCPUs (AMD EPYC, Intel Xeon)."]}